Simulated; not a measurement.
{"formula": "Ag2ZnAlF7", "space_group": "Imma", "property": "surface energy and band edges", "of": {"face": "(1 1 0)", "terminations": ["half a plane of F, with F at 0.24 Å and F at 0.96 Å beneath it as cut", "half a plane of F, with F at 0.24 Å and F at 0.96 Å beneath it as cut"]}, "method": {"name": "r²SCAN on a slab, with HSE06 for the band edges that are marked so", "program": "dft", "known_error": "In our tests on ten faces, ionisation energies were on average 0.4 eV off in HSE06 and 0.8 in r²SCAN, and up to 1.1 and 1.7 too low (MgO), and seven faces' affinities 0.3 and 0.4 eV off on average, and up to 0.9 and 1.2; the surface energy is untested."}, "notes": ["The band edges are the crystal's own, and leave out the face's states in the gap, which either side may hold.", "The cut leaves half of one plane on each side, and a face that ends in a whole plane can have very different values.", "The cut breaks 8.5 Ag–F (2.46 to 2.62 Å), 4.2 Al–F (1.80 Å) and 2.1 Zn–F (2.00 Å) bonds per nm², besides 2.1 Ag–F (2.73 Å) contacts, for the two new faces together.", "The slab's two sides end in the same planes, but their atoms may lie differently, so its energy and stress are their means, and any pair of numbers has one for each.", "The slab is bare and stoichiometric. A learned potential (PET-OMat) chose its cut and starting positions, from which r²SCAN relaxed it, with its middle held. A reconstruction may have been missed.", "The remaining notes are on the crystal's structure and ground state.", "r²SCAN puts Cu's and Ag's filled d levels too high, so such a compound's gap is typically 1 to 2 eV too narrow, and can close."], "caution": "Some of these results are doubtful; see the notes after them.", "values": {"mean_surface_energy_J_per_m2": 0.62, "ionisation_energy_eV": [6.93, 6.92], "electron_affinity_eV": [4.67, 4.66], "ionisation_energy_hse06_eV": [8.07, 8.06], "electron_affinity_hse06_eV": [4.2, 4.19], "filled_surface_states_above_valence_top_eV": 0.31, "mean_tensile_surface_stress_averaged_over_directions_N_per_m": 1.1, "outer_atoms_move_out_from_slab_middle_A": [{"F": -0.18}, {"F": -0.2}]}, "structure": {"cell": {"a": 7.204, "b": 10.119, "c": 7.611}, "sites": [["Ag", "4a", 0, 0, 0], ["Ag", "4c", 0.25, 0.25, 0.25], ["Zn", "4d", 0.25, 0.25, 0.75], ["Al", "4b", 0, 0, 0.5], ["F", "4e", 0, 0.25, 0.8639], ["F", "8h", 0, 0.0868, 0.2893], ["F", "16j", 0.1801, 0.1105, 0.5718]], "relaxed_in": "r²SCAN", "starting_structure": "a calculated one from the Materials Cloud three-dimensional crystals database, as copied in the data set Massive Atomic Diversity", "slab": {"atoms": 132, "thickness_A": 17.6, "surface_cell": {"a": 7.28, "b": 13.0, "gamma": 92.9}}}, "ground_state": {"method": "r²SCAN", "program": "dft", "energy_above_hull_meV_per_atom": 1, "magnetic_order": "none"}, "notes_on_the_results": {"notes": ["Relaxing moves F atoms by up to 1.1 Å, so the values are of a face that has rearranged, and may no longer end as it was cut."]}, "run_times": {"this_property": ["The learned potential PET-OMat, first guess at the structure, which DFT may not use (22 atoms): 9 s on 4 vCPUs (Intel Xeon).", "The learned potential PET-OMat, screening and relaxations of candidate slabs, 4 runs (at most 128 atoms): from 2.1 min (1 face) to 7.2 min (12 faces) on 16 vCPUs, summing to 17 min.", "r²SCAN single point, 17 runs: from 10 s (44 atoms, 30 k-points) to 3.1 min (66 atoms, 64 k-points, cell with vacuum) on 16 vCPUs, summing to 15 min.", "r²SCAN single point, 5 runs: from 15 s (22 atoms, 45 k-points) to 23 s (22 atoms, 108 k-points) on 4 vCPUs (AMD EPYC), summing to 95 s.", "r²SCAN relaxation in a fixed cell, 6 runs (cell with vacuum): from 22 s (66 atoms, 6 k-points, 6 steps) to 2.1 min (132 atoms, 6 k-points, 6 steps) on 16 vCPUs, summing to 6.7 min.", "r²SCAN single point with band energies, 3 runs (cell with vacuum): from 46 s (66 atoms, 9 k-points, bands at 13 k-points) to 3.3 min (132 atoms, 6 k-points, bands at 17 k-points) on 16 vCPUs, summing to 5.7 min.", "r²SCAN single point with band energies, 2 runs (22 atoms, bands at 1 k-point): 12 s (3×3×3 k-mesh) and 14 s (45 k-points) on 4 vCPUs (AMD EPYC).", "HSE06 single point with band energies (22 atoms, 45 k-points, bands at 1 k-point): 22 s on 16 vCPUs (Intel Xeon).", "HSE06 single point, 3 runs (cell with vacuum): from 27 s (44 atoms, 4 k-points) to 1.9 min (66 atoms, 6 k-points) on 16 vCPUs (AMD EPYC), summing to 3.8 min.", "Together these used 13 vCPU-hours.", "These runs were for 5 cuts of its faces together."]}}